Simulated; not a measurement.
{"formula": "LaMgCdGe2", "space_group": "I-4m2", "property": "relaxed structure and formation energy", "method": {"name": "r²SCAN", "program": "dft", "known_error": "On alloys and other crystals with few anions or none in our tests, it missed measured formation enthalpies by 0.05 eV per atom and volumes by 1.5% on average. Its competing phases and elements may have used any of our builds. Put on one zero, their energies agreed within 0.13 meV per atom in nine of ten, but about one magnetic run in fifty ended in another state."}, "notes": ["A learned potential took the relaxation's first steps, and DFT finished it. No distortion of lower symmetry was looked for, except any that an order of spins or orbitals brings, so the crystal may be unstable against one.", "The hull is built from a list of measured and predicted phases of these elements, in the same method. Most of those were relaxed by a learned potential and then loosely by DFT, which in a few left the potential's cell as it was.", "The states at the Fermi level are averaged over about 0.1 eV.", "Our list of phases has no other structure of this formula, so none was compared."], "structure": {"cell": {"a": 4.337, "c": 12.036}, "sites": [["La", "2a", 0, 0, 0], ["Mg", "2c", 0, 0.5, 0.25], ["Cd", "2d", 0, 0.5, 0.75], ["Ge", "4e", 0, 0, 0.3936]], "relaxed_in": "r²SCAN", "before_relaxation": {"source": "a calculated one from the Alexandria database", "space_group": "I-4m2", "cell": {"a": 4.332, "c": 12.245}, "sites": [["La", "2a", 0, 0, 0], ["Mg", "2c", 0, 0.5, 0.25], ["Cd", "2d", 0, 0.5, 0.75], ["Ge", "4e", 0, 0, 0.3955]]}}, "values": {"formation_energy_eV_per_atom": -0.55, "energy_above_hull_meV_per_atom": 28, "cohesive_energy_eV_per_atom": 3.44, "band_gap_eV": 0.0, "states_at_fermi_level_per_eV_per_atom": 0.43, "unenhanced_sommerfeld_coefficient_mJ_per_K2_per_mol_of_atoms": 1.0, "density_g_per_cm3": 6.17, "volume_Å3_per_atom": 22.64, "magnetic_order": "none", "dimensions_of_bonding": 3, "is_polar": false, "nearest_neighbours_Å": {"Ge–Ge": 2.56, "Cd–Ge": 2.77, "Mg–Ge": 2.77, "La–Ge": 3.32}, "neighbours": {"La": "8 Ge at 3.32 Å, 4 Mg at 3.71 Å and 4 Cd at 3.71 Å", "Mg": "4 Ge at 2.77 Å, 4 Cd at 3.07 Å and 4 La at 3.71 Å", "Cd": "4 Ge at 2.77 Å, 4 Mg at 3.07 Å and 4 La at 3.71 Å", "Ge": "1 Ge at 2.56 Å, 2 Mg at 2.77 Å, 2 Cd at 2.77 Å and 4 La at 3.32 Å"}, "lowest_mixture_of_other_formulas": [{"formula": "La4Cd5Ge6", "space_group": "Cmc2_1", "share_of_atoms": 0.5, "formation_energy_eV_per_atom": -0.639, "structure_is_from": "Alexandria"}, {"formula": "Mg2Ge", "space_group": "Fm-3m", "share_of_atoms": 0.3, "formation_energy_eV_per_atom": -0.351, "structure_is_from": "the Materials Project"}, {"formula": "La2CdGe3", "space_group": "Pnma", "share_of_atoms": 0.2, "formation_energy_eV_per_atom": -0.768, "structure_is_from": "Alexandria"}], "energy_above_that_mixture_meV_per_atom": 28}, "notes_on_the_results": {"notes": ["The formation energy is relative to double hcp La, hcp Mg, hcp Cd and diamond Ge.", "The relaxed crystal is itself among the listed phases, one from Alexandria.", "No lower state came from starting with parallel or opposed spins."]}, "run_times": {"relaxation_and_ground_state": ["The learned potential PET-MAD, first guess at the structure, which DFT may not use (5 atoms): 12 s on 4 vCPUs (Intel Xeon).", "r²SCAN single point, 9 runs: from 8 s (5 atoms, 256 k-points, light settings) to 29 s (10 atoms, 128 k-points, spin-polarised, light settings) on 4 vCPUs (Intel Xeon), summing to 2.4 min.", "r²SCAN single point (10 atoms, 144 k-points, spin-polarised, light settings): 13 s on 16 vCPUs (Intel Xeon).", "r²SCAN relaxation (5 atoms, 400 k-points, 5 steps): 21 s on 4 vCPUs (Intel Xeon).", "r²SCAN single point with band energies (5 atoms, 400 k-points, bands at 184 k-points): 43 s on 4 vCPUs (Intel Xeon).", "Together these used 18 vCPU-minutes."]}}